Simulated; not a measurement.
{"formula": "Y4Ni3FeO12", "space_group": "P-1", "property": "relaxed structure and formation energy", "method": {"name": "r²SCAN+U (U = 2.4 eV on Ni and 2.5 eV on Fe)", "program": "dft", "known_error": "On oxides and halides with a U in our tests, it missed measured formation enthalpies by 0.03 eV per atom and volumes by 1% on average. Its competing phases and elements may have used any of our builds. Put on one zero, their energies agreed within 0.13 meV per atom in nine of ten, but about one magnetic run in fifty ended in another state."}, "notes": ["The hull is built from a list of measured and predicted phases of these elements, in the same method. Most of those were relaxed by a learned potential and then loosely by DFT, which in a few left the potential's cell as it was.", "The energies of the metals with a U, and of O₂, F₂ and Cl₂, each have a shift that is fitted to measured formation enthalpies.", "The states at the Fermi level are averaged over about 0.1 eV.", "A label such as Y1 counts that element's sites, in the structure's order.", "The formation energy is relative to hcp Y (ferromagnetic in r²SCAN, unlike the real metal; the moments lower that metal by about 40 meV per Y atom), Ni's fitted energy, Fe's fitted energy and O₂'s fitted energy.", "r²SCAN+U can choose the wrong magnetic order, or give one to a crystal that really has none."], "caution": "Some of these results are doubtful; see the notes after them.", "values": {"formation_energy_eV_per_atom": -2.595, "energy_above_hull_meV_per_atom": 4, "band_gap_eV": 0.0, "states_at_fermi_level_per_eV_per_atom": 0.12, "unenhanced_sommerfeld_coefficient_mJ_per_K2_per_mol_of_atoms": 0.29, "density_g_per_cm3": 5.98, "volume_Å3_per_atom": 10.82, "magnetic_order": "ferromagnetic", "kind_of_order_is_decided_in_this_method": true, "net_moment_μB_per_formula_unit": 8.0, "dimensions_of_bonding": 3, "is_polar": false, "nearest_neighbours_Å": {"Fe–O": 1.92, "Ni–O": 1.93, "Y–O": 2.24}, "neighbours": {"Y1 and Y2": "8 O at 2.24 to 2.65 Å [1 more O at 3.08 to 3.09 Å]", "Ni1, Ni2 and Ni3": "6 O at 1.93 to 2.08 Å [NiO₆ octahedron]", "Fe": "6 O (2 at 1.92, 2 at 1.94 and 2 at 2.02 Å) [FeO₆ octahedron]", "O1": "2 Ni at 1.94 and 1.95 Å (146° apart) and 2 Y at 2.24 and 2.27 Å", "O2 and O4": "2 Ni at 1.93 to 2.06 Å (146° apart) and 3 Y at 2.27 to 2.55 Å", "O3 and O5": "1 Fe at 1.92 to 2.02 Å, 1 Ni at 1.96 to 2.08 Å and 3 Y at 2.31 to 2.65 Å", "O6": "1 Ni at 1.94 Å, 1 Fe at 1.94 Å (Ni–O–Fe 147°) and 2 Y at 2.25 and 2.31 Å"}, "shortest_distances_of_other_pairs_Å": {"Y–Ni": 2.97, "Y–Fe": 3.06, "Y–Y": 3.66, "Ni–Ni": 3.72, "Ni–Fe": 3.72}, "lowest_mixture_of_other_formulas": [{"formula": "YNiO3", "space_group": "Pnma", "share_of_atoms": 0.75, "formation_energy_eV_per_atom": -2.508, "structure_is_from": "the Materials Project"}, {"formula": "YFeO3", "space_group": "Pnma", "share_of_atoms": 0.25, "formation_energy_eV_per_atom": -2.871, "structure_is_from": "the Materials Project"}], "energy_above_that_mixture_meV_per_atom": 4}, "structure": {"cell": {"a": 5.605, "b": 5.188, "c": 7.441, "alpha": 90.13, "beta": 89.62, "gamma": 90.17}, "sites": [["Y", "2i", 0.0751, 0.5208, 0.2448], ["Y", "2i", 0.4194, 1.0193, 0.7553], ["Ni", "1a", 0, 0, 0], ["Ni", "1b", 0, 0, 0.5], ["Ni", "1e", 0.5, 0.5, 0], ["Fe", "1h", 0.5, 0.5, 0.5], ["O", "2i", 0.0297, 0.8958, 0.751], ["O", "2i", 0.1896, 0.3032, 0.9495], ["O", "2i", 0.3132, 0.8, 0.4483], ["O", "2i", 0.3111, 0.8026, 0.0511], ["O", "2i", 0.1947, 0.3059, 0.5534], ["O", "2i", 0.4702, 0.3977, 0.2499]], "relaxed_in": "r²SCAN+U (U = 2.4 eV on Ni and 2.5 eV on Fe)", "before_relaxation": {"source": "a guess, made by putting other elements into another crystal's structure, and relaxing or resizing it with learned potentials", "space_group": "P-1", "cell": {"a": 5.254, "b": 5.364, "c": 7.491, "alpha": 89.9, "beta": 87.71, "gamma": 89.93}, "sites": [["Y", "2i", 0.0126, 0.5022, 0.2528], ["Y", "2i", 0.4758, 0.9958, 0.7591], ["Ni", "1a", 0, 0, 0], ["Ni", "1b", 0, 0, 0.5], ["Ni", "1e", 0.5, 0.5, 0], ["Fe", "1h", 0.5, 0.5, 0.5], ["O", "2i", 0.0193, 0.9109, 0.7582], ["O", "2i", 0.1999, 0.289, 0.9522], ["O", "2i", 0.2065, 0.691, 0.4735], ["O", "2i", 0.2929, 0.8066, 0.0428], ["O", "2i", 0.2975, 0.2199, 0.553], ["O", "2i", 0.4768, 0.4133, 0.2578]]}}, "notes_on_the_results": {"notes": ["DFT reaches this structure both by itself and after a learned potential has taken the relaxation's first steps. No distortion of lower symmetry was looked for, except any that an order of spins or orbitals brings, so the crystal may be unstable against one.", "The crystal's relaxation moved far from the starting structure.", "Through its 8 O, Y1 shares faces with 1 Ni and 1 Fe, edges with 4 Y and 4 Ni, and corners with 6 Y, 1 Ni and 1 Fe. Through its 8 O, Y2 shares faces with 2 Ni, edges with 4 Y, 2 Ni and 2 Fe, and corners with 6 Y and 2 Ni. Through its 6 O, Ni1 shares faces with 2 Y, edges with 4 Y, and corners with 2 Y and 6 Ni (Ni–O–Ni 146°). Through its 6 O, Ni2 shares faces with 2 Y, edges with 4 Y, and corners with 2 Y, 2 Ni (Ni–O–Ni 146°) and 4 Fe. Through its 6 O, Ni3 shares faces with 2 Y, edges with 4 Y, and corners with 2 Y, 4 Ni (Ni–O–Ni 146°) and 2 Fe. Through its 6 O, Fe shares faces with 2 Y, edges with 4 Y, and corners with 2 Y and 6 Ni.", "Occupations of the d shells' natural orbitals, out of 1 for each spin, with U = 2.5 eV on Fe and 2.4 eV on Ni: Ni1, majority 1.00 × 2, 0.99, 0.94, 0.78 and minority 1.00, 0.99 × 2, 0.28, 0.21; Ni2, majority 1.00 × 3, 0.95, 0.84 and minority 0.99 × 3, 0.24, 0.18; Ni3, majority 1.00 × 2, 0.99, 0.94, 0.79 and minority 0.99 × 3, 0.27, 0.21; Fe, majority 1.00 × 3, 0.95, 0.88 and minority 0.32, 0.28, 0.14, 0.13, 0.11.", "The electrons with a U may settle in several states, and this is the lowest that a search found in this cell.", "The crystal comes out as a metal with its U, which suits insulators: a U favours moments, and an order of charges or orbitals that would open a gap can be missed."]}, "run_times": {"relaxation_and_ground_state": ["The learned potential PET-OMat, first guess at the structure, which DFT may not use (20 atoms): 11 s on 4 vCPUs (Intel Xeon).", "r²SCAN+U single point, 122 runs: from 8 s (20 atoms, 36 k-points, spin-polarised) to 6.2 min (80 atoms, 120 k-points, spin-polarised) on 16 vCPUs (AMD EPYC), summing to 1.9 h.", "r²SCAN+U single point, 4 runs (20 atoms, 24 k-points, spin-polarised, light settings): 9 to 18 s each on 4 vCPUs (AMD EPYC), summing to 60 s.", "r²SCAN+U search for the lowest filling of the orbitals, 5 runs (20 atoms, 12 k-points, spin-polarised, light settings): 17 s to 8.7 min each on 4 vCPUs (AMD EPYC), summing to 11 min.", "r²SCAN+U relaxation, 17 runs (spin-polarised): from 32 s (20 atoms, 96 k-points, 4 steps) to 7.7 min (80 atoms, 50 k-points, 9 steps) on 16 vCPUs, summing to 44 min.", "r²SCAN+U single point, 14 runs (spin-polarised, light settings): from 44 s (20 atoms, 96 k-points) to 4.0 min (40 atoms, 48 k-points) on 16 vCPUs, summing to 27 min.", "r²SCAN+U relaxation (20 atoms, 180 k-points, spin-polarised, 9 steps): 11 min on 16 vCPUs (AMD EPYC).", "r²SCAN+U single point with band energies, 2 runs (20 atoms, 400 k-points, spin-polarised): 49 s (bands at 51 k-points) and 81 s (bands at 514 k-points) on 16 vCPUs (AMD EPYC).", "Together these used 54 vCPU-hours."]}}